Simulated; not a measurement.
{"formula": "AlTiV2O6", "space_group": "R3", "property": "surface energy and band edges", "of": {"face": "(1 0 -1 4)", "terminations": ["half a plane of O, with 2 O at 0.67 Å beneath it as cut", "half a plane of O, with O at 0.10 Å and 2 O at 0.97 Å beneath it as cut"]}, "method": {"name": "r²SCAN+U (U = 1.4 eV on Ti and 1 eV on V) on a slab", "program": "dft"}, "notes": ["The cut leaves half of one plane on each side, and a face that ends in a whole plane can have very different values.", "The slab's two sides differ, so its energy and stress are their means, and any pair of numbers is in the order of the terminations.", "In the slab, the orbitals that have a U started from the crystal's own filling. The free atoms were slightly shaken. The outer ions' other fillings weren't searched, and one may lie lower.", "The slab is bare and stoichiometric. A learned potential (PET-OMat) chose its cut and starting positions, from which r²SCAN+U relaxed it, with its middle held.", "The remaining notes are on the crystal's structure and ground state.", "In our tests on oxides, the gap in r²SCAN with a U missed measured ones by 0.5 eV on average, and was about as often too wide as too narrow.", "r²SCAN+U can choose the wrong magnetic order, or give one to a crystal that really has none."], "caution": "Some of these results are doubtful; see the notes after them.", "values": {"mean_surface_energy_J_per_m2": null, "ionisation_energy_eV": null, "electron_affinity_eV": null}, "structure": {"cell": {"a": 4.993, "c": 13.724}, "sites": [["Al", "3a", 0, 0, 0], ["Ti", "3a", 0, 0, 0.4981], ["V", "3a", 0, 0, 0.2028], ["V", "3a", 0, 0, 0.7001], ["O", "9b", 0.0129, 0.3776, 0.2695], ["O", "9b", 0.0207, 0.6492, 0.7636]], "relaxed_in": "r²SCAN+U (U = 1.4 eV on Ti and 1 eV on V)", "starting_structure": "a calculated one from the Alexandria database", "slab": {"atoms": 80, "thickness_A": 10.8, "surface_cell": {"a": 4.99, "b": 14.72, "gamma": 90.0}}}, "ground_state": {"method": "r²SCAN+U", "program": "dft", "energy_above_hull_meV_per_atom": 46, "magnetic_order": "antiferromagnetic"}, "notes_on_the_results": {"notes": ["Those differ slightly, which adds to the error of any difference between the runs, and can by itself fail a check.", "The slab, or the cell that it's set against, may not have kept the crystal's state of spins and orbitals, since the slab has under a quarter of that cell's gap. So its figures are unreliable, and none is given as a value.", "The cut breaks 10.9 V–O (2.03 to 2.10 Å), 6.8 Ti–O (1.92 to 2.10 Å) and 4.1 Al–O (1.85 to 2.02 Å) bonds per nm², for the two new faces together."], "on_the_method": {"known_error": "None applies, since it gives no value."}}, "run_times": {"this_property": ["The learned potential PET-OMat, first guess at the structure, which DFT may not use (20 atoms): 10 s on 4 vCPUs (Intel Xeon).", "The learned potential PET-OMat, screening and relaxations of candidate slabs, 5 runs: from 54 s (at most 96 atoms, 1 face) to 8.2 min (at most 200 atoms, 8 faces) on 16 vCPUs (AMD EPYC), summing to 16 min.", "r²SCAN+U single point, 29 runs (spin-polarised): from 21 s (20 atoms, 180 k-points) to 46 min (60 atoms, 121 k-points, cell with vacuum) on 16 vCPUs, summing to 4.3 h.", "r²SCAN+U single point, with its SCF unconverged, 3 runs (spin-polarised, cell with vacuum): from 56 min (120 atoms, 12 k-points) to 3.0 h (100 atoms, 55 k-points) on 32 vCPUs, summing to 5.0 h.", "r²SCAN+U single point, out of memory, 3 runs (spin-polarised, cell with vacuum): from 13 s (120 atoms, 44 k-points) to 22 s (100 atoms, 55 k-points) on 32 vCPUs, summing to 51 s.", "r²SCAN+U single point, 3 runs (spin-polarised, cell with vacuum): from 30 min (120 atoms, 12 k-points) to 2.1 h (100 atoms, 55 k-points) on 32 vCPUs, summing to 3.3 h.", "r²SCAN+U single point (60 atoms, 36 k-points, spin-polarised, cell with vacuum): 24 min on 16 vCPUs (Intel Xeon).", "r²SCAN+U relaxation in a fixed cell, 15 runs (spin-polarised): from 54 s (20 atoms, 162 k-points, 6 steps) to 31 min (120 atoms, 10 k-points, cell with vacuum, 18 steps) on 16 vCPUs, summing to 2.5 h.", "r²SCAN+U relaxation in a fixed cell (40 atoms, 25 k-points, spin-polarised, cell with vacuum, 7 steps): 21 min on 16 vCPUs (Intel Xeon).", "HSE06 single point with band energies (20 atoms, 49 k-points, bands at 1 k-point, spin-polarised): 38 s on 16 vCPUs (Intel Xeon).", "r²SCAN+U single point with band energies (20 atoms, 49 k-points, bands at 1 k-point, spin-polarised): 27 s on 4 vCPUs (Intel Xeon).", "r²SCAN+U single point with band energies, 2 runs (spin-polarised): 9 s (20 atoms, 108 k-points, bands at 1 k-point) and 13 min (120 atoms, 12 k-points, bands at 22 k-points, cell with vacuum) on 16 vCPUs (Intel Xeon).", "HSE06 single point (40 atoms, 25 k-points, spin-polarised, cell with vacuum): 18 h on 16 vCPUs (Intel Xeon).", "HSE06 single point (80 atoms, 8 k-points, spin-polarised, cell with vacuum): 3.2 h on 32 vCPUs (Intel Xeon).", "HSE06 single point, unfinished (60 atoms, 15 k-points, spin-polarised, cell with vacuum): 10 h on 16 vCPUs (Intel Xeon).", "Together these used 939 vCPU-hours.", "These runs were for 7 cuts of its faces together."]}}